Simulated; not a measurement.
{"formula": "GdYMn2Cl2", "space_group": "P3m1", "property": "relaxed structure and formation energy", "method": {"name": "r²SCAN+rVV10", "program": "dft", "known_error": "On layered crystals in our tests, it missed measured formation enthalpies by 0.08 eV per atom and volumes by 1.9% on average. Its competing phases and elements may have used any of our builds. Put on one zero, their energies agreed within 0.13 meV per atom in nine of ten, but about one magnetic run in fifty ended in another state."}, "notes": ["A learned potential took the relaxation's first steps, and DFT finished it. No distortion of lower symmetry was looked for, except any that an order of spins or orbitals brings, so the crystal may be unstable against one.", "The hull is built from a list of measured and predicted phases of these elements, in the same method. Most of those were relaxed by a learned potential and then loosely by DFT, which in a few left the potential's cell as it was.", "In our tests the cohesive energies of 22 transition metals missed by 0.4 eV per atom on average, and a compound carries its elements' errors in proportion.", "A label such as Mn1 counts that element's sites, in the structure's order.", "Our list of phases has no other structure of this formula, so none was compared.", "Without a U, r²SCAN+rVV10 can turn an insulating oxide or halide with moments into a metal.", "r²SCAN+rVV10 can give a metal moments that are too large, or that the real one lacks, and can choose the wrong order."], "caution": "Some of these results are doubtful; see the notes after them.", "values": {"formation_energy_eV_per_atom": -1.207, "energy_above_hull_meV_per_atom": 66, "cohesive_energy_eV_per_atom": 4.24, "band_gap_eV": 0.0, "states_at_fermi_level_per_eV_per_atom": 0.27, "unenhanced_sommerfeld_coefficient_mJ_per_K2_per_mol_of_atoms": 0.64, "density_g_per_cm3": 5.03, "volume_Å3_per_atom": 23.49, "magnetic_order": "ferrimagnetic", "kind_of_order_is_decided_in_this_method": false, "net_moment_μB_per_formula_unit": 7.02, "dimensions_of_bonding": 2, "is_polar": true, "nearest_neighbours_Å": {"Mn–Mn": 2.27, "Y–Cl": 2.79, "Gd–Cl": 2.81}, "neighbours": {"Gd": "3 Cl at 2.81 Å and 6 Mn (3 at 3.10 and 3 at 3.28 Å)", "Y": "3 Cl at 2.79 Å and 6 Mn (3 at 3.07 and 3 at 3.25 Å)", "Mn1": "3 Mn at 2.27 Å, 3 Gd at 3.10 Å and 3 Y at 3.25 Å", "Mn2": "3 Mn at 2.27 Å, 3 Y at 3.07 Å and 3 Gd at 3.28 Å", "Cl1": "3 Y at 2.79 Å", "Cl2": "3 Gd at 2.81 Å"}, "shortest_distances_of_other_pairs_Å": {"Gd–Gd": 3.9, "Y–Y": 3.9}, "lowest_mixture_of_other_formulas": [{"formula": "Gd6Mn23", "space_group": "Fm-3m", "share_of_atoms": 0.42, "formation_energy_eV_per_atom": -0.084, "structure_is_from": "the Materials Project"}, {"formula": "Y2Cl3", "space_group": "C2/m", "share_of_atoms": 0.417, "formation_energy_eV_per_atom": -2.239, "structure_is_from": "the Materials Project"}, {"formula": "GdCl", "space_group": "R-3m", "share_of_atoms": 0.145, "formation_energy_eV_per_atom": -1.827, "structure_is_by_analogy": true}, {"formula": "Gd2Cl3", "space_group": "C2/m", "share_of_atoms": 0.018, "formation_energy_eV_per_atom": -2.192, "structure_is_from": "the Materials Project"}], "energy_above_that_mixture_meV_per_atom": 66}, "structure": {"cell": {"a": 3.897, "c": 10.716}, "sites": [["Gd", "1a", 0, 0, 0], ["Y", "1a", 0, 0, 0.4178], ["Mn", "1b", "1/3", "2/3", 0.1986], ["Mn", "1c", "2/3", "1/3", 0.2229], ["Cl", "1b", "1/3", "2/3", 0.5715], ["Cl", "1c", "2/3", "1/3", 0.8427]], "relaxed_in": "r²SCAN+rVV10", "before_relaxation": {"source": "a calculated one from the Open Quantum Materials Database", "space_group": "P3m1", "cell": {"a": 3.767, "c": 11.377}, "sites": [["Gd", "1a", 0, 0, 0], ["Y", "1a", 0, 0, 0.3751], ["Mn", "1b", "1/3", "2/3", 0.1805], ["Mn", "1c", "2/3", "1/3", 0.1964], ["Cl", "1b", "1/3", "2/3", 0.5278], ["Cl", "1c", "2/3", "1/3", 0.8445]]}}, "notes_on_the_results": {"notes": ["The states at the Fermi level are averaged over about 0.1 eV. Its bands overlap so little that this average may be what gives it most of them, so they and the Sommerfeld coefficient are only rough.", "The crystal's relaxation moved far from the starting structure.", "Through its 3 Cl, Gd shares corners with 6 Gd (Gd–Cl–Gd 88°). Through its 3 Cl, Y shares corners with 6 Y (Y–Cl–Y 89°). That count leaves out Mn.", "The strongest bonds, judged by their lengths, form layers, and the shortest contact between those is Cl–Cl at 3.67 Å.", "The formation energy is relative to ferromagnetic hcp Gd, hcp Y (ferromagnetic in r²SCAN+rVV10, unlike the real metal; the moments lower that metal by about 40 meV per Y atom), antiferromagnetic δ-Mn (lower in r²SCAN+rVV10 than its usual form) and Cl₂ molecules.", "The magnetic order is undecided, since the lowest states are too close to rank with confidence.", "Any gap is under 0.05 eV, as the valence and conduction bands touch or nearly do."]}, "run_times": {"relaxation_and_ground_state": ["The learned potential PET-OMat, first guess at the structure, which DFT may not use (6 atoms): 11 s on 4 vCPUs (AMD EPYC).", "r²SCAN+rVV10 single point (6 atoms, 72 k-points, spin-polarised): 2.3 min on 4 vCPUs (Intel Xeon).", "r²SCAN+rVV10 relaxation, 6 runs (spin-polarised): from 25 s (12 atoms, 200 k-points, 2 steps) to 55 s (12 atoms, 441 k-points, 3 steps) on 16 vCPUs, summing to 3.8 min.", "r²SCAN+rVV10 single point, 5 runs (6 atoms, spin-polarised, light settings): from 17 s (243 k-points) to 19 s (288 k-points) on 4 vCPUs (Intel Xeon), summing to 88 s.", "r²SCAN+rVV10 single point, 12 runs (12 atoms, 144 k-points, spin-polarised, light settings): 12 to 60 s each on 16 vCPUs (Intel Xeon), summing to 5.2 min.", "r²SCAN+rVV10 single point with band energies, 4 runs (6 atoms, 882 k-points, spin-polarised): from 11 s (bands at 15 k-points) to 68 s (bands at 645 k-points) on 16 vCPUs (Intel Xeon), summing to 2.1 min.", "Together these used 3.2 vCPU-hours."]}}